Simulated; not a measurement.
{"material": "amorphous Si₇₄P₂₆ oxide", "family": "silicate glasses and oxynitrides", "design": {"base": "Si", "second": "P", "second_percent": 26, "third": null, "third_percent": 0, "fourth": null, "fourth_percent": 0, "nitrogen": 0}, "nominal_atomic_percent": {"O": 68.05, "P": 8.31, "Si": 23.64}, "method": "One cell of this glass, which learned potentials quenched from the melt and DFT then relaxed. One cell's values scatter about the glass's. Springs kept the hot anions from pairing. So fast a quench leaves more disorder than a real glass has, and the composition may really crystallise or unmix. VASP then calculated the cells in r²SCAN+rVV10 at one k-point, without spin. A cell counts as relaxed if no force is over 0.15 eV/Å. A learned potential proposes how the ions follow a strain or a field, and directions in which it slides are pinned. That can leave one cell's modulus a fifth too high. The moduli are Voigt's averages, an upper bound. Neighbours are counted within 1.32 times the cation's usual distance to its three nearest anions, and their means are over the cations. The mean bond length averages each kind of bond's median. The formation energy is from the elements' crystals and molecules, whose runs had their own cutoff and k-meshes, with no correction. The electrons' responses are plain r²SCAN's. The spectrum is of independent electrons on a finer mesh, with the empty bands raised by HSE06's shift. Tauc's line is fitted where α is 30,000 to 200,000 per cm, and no gap is given where it ends well below the cells' lowest transitions. The index is at 633 nm, from ε∞ in a finite field, with that spectrum's dispersion.", "check_against_measurements": {"summary": "Against measurements on dense films and bulk glasses of oxides and oxynitrides, this method's mean error, and its root-mean-square error in a change, were: density 1% low and 5% (45 cases); Young's modulus 18% low and 21% (29 cases); index 1% high and 3% (34 cases); dielectric constant κ 3% low and 37% (76 cases); Tauc gap 13% low and 23% (31 cases, and 1 with no value). Over amorphous materials of all sorts, they were 1% high and 2% for 50 bond lengths, and 1% high and 13% for 53 coordination numbers. No formation energy or thermal conductivity was compared.", "properties": {"density": {"bar": "met", "least_change_taken_as_resolved": "12%"}, "Young's modulus": {"bar": "missed, with an error in a change of 21% (23% among films), against a bar of 11% and 64% for predicting no change", "least_change_taken_as_resolved": "26%"}, "refractive index": {"bar": "missed, with an error in a change of 4.1% among films, against a bar of 3.5% and 19% for predicting no change", "least_change_taken_as_resolved": "7%"}, "dielectric constant κ": {"bar": "missed, with an error in a change of 37% (45% among films), against a bar of 15% and 90% for predicting no change", "least_change_taken_as_resolved": "57%"}, "Tauc gap": {"bar": "missed, with an error in a change of 23%, against a bar of 9% and 39% for predicting no change", "least_change_taken_as_resolved": "26%"}, "mean bond length": {"bar": "missed, with an error in a change of 2.7% among films, against a bar of 2% and 22% for predicting no change", "least_change_taken_as_resolved": "4%"}, "mean coordination number": {"bar": "missed, with an error in a change of 13% (15% among films), against a bar of 10% and 69% for predicting no change", "least_change_taken_as_resolved": "17%"}}}, "atoms_in_the_cell": {"O": 66, "P": 8, "Si": 23}, "density_g_per_cm3": 2.255, "youngs_modulus_gpa": 60.653, "mean_coordination": 4.032, "mean_bond_length_angstrom": 1.605, "formation_energy_ev_per_atom": -2.746, "bulk_modulus_gpa": 36.187, "shear_modulus_gpa": 24.844, "failures": [], "structure_from_the_learned_potential": {"cubic_cell_side_angstrom": 11.265, "positions_angstrom": {"O": [[11.044, 1.264, 4.762], [2.659, 9.876, 10.616], [10.52, 8.747, 3.99], [5.123, 5.764, 9.82], [0.682, 7.61, 10.855], [10.35, 4.241, 7.568], [10.181, 4.661, 10.152], [6.585, 2.843, 4.782], [3.553, 8.347, 2.091], [3.835, 10.271, 3.861], [4.6, 4.325, 0.601], [6.543, 8.055, 4.187], [7.715, 4.21, 7.559], [6.323, 5.628, 2.157], [0.764, 5.907, 8.843], [1.012, 9.864, 8.73], [10.2, 11.031, 2.839], [3.576, 5.811, 2.416], [9.786, 1.482, 9.592], [4.201, 3.372, 5.371], [3.636, 10.896, 1.297], [1.806, 10.96, 6.508], [8.714, 8.088, 5.7], [5.205, 4.826, 7.265], [4.953, 3.594, 3.003], [6.749, 7.511, 10.748], [6.354, 10.637, 4.535], [2.696, 5.834, 10.647], [8.213, 9.47, 2.815], [10.869, 0.512, 7.645], [10.704, 1.678, 0.762], [2.536, 7.929, 9.054], [8.582, 10.86, 8.312], [1.419, 3.25, 0.692], [10.26, 8.566, 1.415], [5.978, 0.476, 10.615], [2.899, 6.233, 6.633], [2.897, 1.467, 8.123], [3.595, 3.546, 9.599], [1.547, 0.899, 1.871], [8.537, 3.053, 0.052], [8.439, 6.4, 3.577], [6.872, 6.583, 8.347], [8.832, 5.493, 1.099], [9.028, 3.593, 5.368], [6.447, 1.302, 1.832], [8.66, 1.433, 3.848], [8.329, 0.52, 0.338], [4.424, 5.812, 5.015], [5.769, 9.673, 2.172], [1.245, 7.182, 2.08], [4.414, 0.193, 6.259], [4.72, 1.39, 4.017], [1.182, 9.726, 1.267], [10.958, 9.277, 6.581], [8.904, 1.939, 7.35], [1.541, 0.84, 10.86], [2.733, 3.896, 7.151], [1.021, 3.265, 9.005], [7.486, 5.109, 10.193], [7.115, 6.023, 5.799], [3.474, 10.135, 8.293], [2.528, 7.299, 4.344], [8.116, 3.851, 2.922], [4.256, 8.318, 5.906], [9.295, 10.702, 5.157]], "P": [[6.783, 0.763, 0.522], [5.107, 2.828, 4.304], [9.92, 0.542, 4.186], [9.435, 0.766, 8.231], [3.591, 7.08, 5.505], [1.037, 1.844, 0.758], [2.437, 9.461, 9.207], [6.567, 6.364, 9.877]], "Si": [[0.489, 10.475, 7.288], [2.552, 3.022, 8.472], [11.23, 4.495, 8.907], [9.043, 3.525, 6.979], [1.648, 6.772, 9.869], [4.162, 9.809, 2.33], [3.174, 0.14, 7.264], [9.867, 9.166, 5.41], [9.381, 1.697, 11.141], [3.96, 4.827, 10.485], [7.706, 7.145, 4.831], [8.811, 4.626, 11.0], [9.81, 9.425, 2.69], [8.139, 2.927, 4.213], [4.862, 4.93, 2.061], [2.12, 10.936, 0.697], [2.719, 7.138, 2.734], [6.739, 9.476, 3.444], [3.854, 4.791, 6.343], [0.561, 8.257, 1.07], [4.836, 11.17, 4.736], [7.915, 5.387, 2.432], [6.69, 5.409, 7.216]]}}, "structure_relaxed_by_dft": {"cubic_cell_side_angstrom": 11.281, "positions_angstrom": {"O": [[11.067, 1.242, 4.714], [2.645, 9.881, 10.628], [10.531, 8.772, 3.978], [5.164, 5.774, 9.865], [0.7, 7.613, 10.874], [10.386, 4.22, 7.585], [10.209, 4.638, 10.166], [6.607, 2.848, 4.784], [3.528, 8.374, 2.101], [3.837, 10.308, 3.86], [4.603, 4.318, 0.616], [6.529, 8.064, 4.2], [7.748, 4.223, 7.57], [6.342, 5.63, 2.148], [0.785, 5.895, 8.867], [1.017, 9.868, 8.731], [10.173, 11.041, 2.806], [3.599, 5.831, 2.426], [9.768, 1.453, 9.609], [4.246, 3.39, 5.395], [3.622, 10.913, 1.291], [1.815, 11.002, 6.53], [8.721, 8.115, 5.692], [5.229, 4.849, 7.29], [4.969, 3.612, 3.028], [6.802, 7.52, 10.765], [6.361, 10.655, 4.531], [2.727, 5.851, 10.668], [8.207, 9.455, 2.818], [10.876, 0.507, 7.67], [10.694, 1.652, 0.752], [2.539, 7.939, 9.068], [8.585, 10.867, 8.293], [1.375, 3.237, 0.656], [10.261, 8.562, 1.401], [5.941, 0.595, 10.663], [2.901, 6.238, 6.637], [2.94, 1.465, 8.161], [3.621, 3.564, 9.612], [1.527, 0.906, 1.858], [8.538, 3.055, 0.043], [8.443, 6.423, 3.575], [6.893, 6.594, 8.372], [8.867, 5.491, 1.101], [9.053, 3.582, 5.378], [6.452, 1.311, 1.889], [8.677, 1.442, 3.835], [8.291, 0.533, 0.358], [4.445, 5.836, 5.036], [5.76, 9.682, 2.174], [1.237, 7.185, 2.088], [4.427, 0.184, 6.273], [4.734, 1.407, 4.041], [1.161, 9.735, 1.261], [10.975, 9.316, 6.57], [8.923, 1.938, 7.37], [1.511, 0.823, 10.864], [2.759, 3.897, 7.168], [1.044, 3.251, 9.02], [7.518, 5.122, 10.208], [7.141, 6.035, 5.814], [3.473, 10.139, 8.31], [2.531, 7.294, 4.35], [8.133, 3.867, 2.929], [4.233, 8.333, 5.915], [9.303, 10.726, 5.133]], "P": [[6.756, 0.817, 0.556], [5.128, 2.841, 4.32], [9.927, 0.538, 4.154], [9.436, 0.756, 8.238], [3.588, 7.088, 5.513], [1.005, 1.83, 0.738], [2.437, 9.469, 9.221], [6.603, 6.376, 9.9]], "Si": [[0.495, 10.5, 7.297], [2.58, 3.023, 8.49], [11.266, 4.479, 8.925], [9.069, 3.521, 6.99], [1.666, 6.773, 9.888], [4.154, 9.831, 2.329], [3.193, 0.142, 7.288], [9.878, 9.191, 5.402], [9.364, 1.683, 11.156], [3.99, 4.838, 10.507], [7.707, 7.163, 4.835], [8.836, 4.627, 11.013], [9.803, 9.428, 2.673], [8.161, 2.933, 4.213], [4.878, 4.936, 2.069], [2.106, 10.946, 0.693], [2.717, 7.145, 2.737], [6.732, 9.481, 3.444], [3.878, 4.802, 6.363], [0.552, 8.257, 1.072], [4.845, 11.192, 4.744], [7.936, 5.401, 2.428], [6.718, 5.422, 7.235]]}}, "run_times": ["melt and quench on the learned potential PET-MAD-S 1.6 (100 atoms): 3,401 s on 4 vCPUs (Intel Xeon).", "r²SCAN+rVV10 relaxation in VASP, 6 runs (97 to 100 atoms): 239 to 824 s each on 16 vCPUs (AMD EPYC, Intel Xeon).", "r²SCAN response to a field in VASP, 4 runs (97 to 100 atoms): 677 to 2,007 s each on 16 vCPUs (AMD EPYC, Intel Xeon).", "r²SCAN response to a field in VASP (again, by damped steps, as the Born charges had missed their sum rule), 2 runs (97 to 100 atoms): 2,397 to 2,890 s each on 16 vCPUs (AMD EPYC).", "r²SCAN+rVV10 force constants in VASP, 4 runs (97 to 100 atoms): 410 to 667 s each on 16 vCPUs (AMD EPYC, Intel Xeon).", "r²SCAN+rVV10 elastic constants in VASP, 6 runs (97 to 100 atoms): 590 to 1,212 s each on 16 vCPUs (AMD EPYC, Intel Xeon).", "HSE06 levels in VASP, 4 runs (97 to 100 atoms): 112 to 152 s each on 16 vCPUs (AMD EPYC, Intel Xeon).", "r²SCAN optical spectrum in VASP, 4 runs (97 to 100 atoms): 386 to 870 s each on 16 vCPUs (AMD EPYC, Intel Xeon).", "melt and quench on the learned potential PET-MAD-S 1.6 (with VASP's single points, to correct its pressure), 5 runs (97 atoms): 5,869 to 6,828 s each on 4 vCPUs (AMD EPYC)."]}